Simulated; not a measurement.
{"material": "amorphous Al₀.₈Ta₀.₂O₁.₇ on 4H-SiC", "family": "amorphous insulators on GaN and silicon carbide", "design": {"channel": "4H-SiC", "host": "Al", "guest": "Ta", "share": 0.2, "nitrogen": 0}, "what": "one periodic stack of amorphous Al₀.₈Ta₀.₂O₁.₇ and 4H-SiC(0001), with two interfaces", "formula": "Al32Ta8C120H24O80Si120", "method": "Quenched from the melt with the learned potential PET-MAD, and partly relaxed in r²SCAN with the channel's inner planes held. The barriers use this stack's line-up, HSE06 edges for the channel, and dielectric-dependent PBE0 edges for the vibrating glass. The channel is two mirrored halves, whose backs are capped with hydrogen and face each other across a gap.", "check_against_measurements": {"summary": "Barriers for holes were compared with 18 photoemission values from three groups, mostly of simple oxides on GaN. A change of insulator within one group's values was 0.63 eV off, against 1.03 eV for predicting no change, but among the metal oxides alone it was hardly better than predicting no change. Barriers for electrons failed the same check (1.6 eV off, no better than no change), and oxynitrides, the interface's own dipole and the other properties are unchecked.", "properties": {"barrier for holes": {"bar": "missed, with an error in a change of 0.63 eV, where 0.5 was allowed and predicting no change gives 1.03", "least_change_taken_as_resolved": "0.65 eV"}}, "failed": {"barrier for electrons": "an error in a change of 1.63 eV, against a bar of 0.50 and 1.60 for predicting no change"}}, "known_limit": "Against 12 measured cases on GaN and SiC, ten of this method's conduction edges were within about 0.8 eV, as often high as low. MgO's was about 3 eV too low, and that of an oxide of Al and Ti 1.5 eV too high. So a change in the barrier for electrons between insulators was no better than predicting none.", "caveats": ["By our own rule, a cell is partly crystallised if its cations' strongest Bragg peak is over half a perfect crystal's. Glassy ones have 0.15 to 0.4 of it, and some lie between.", "The hybrid's gaps of these glasses can miss those of real films by about 2 eV either way. Silica's is 9.9 eV against a measured 8.9 (Afanas'ev and Stesmans, 2000), and MgO's barriers on GaN are 2.3 eV for holes and 0.1 for electrons, against a measured 1.2 and 2.8 (Supardan and colleagues, 2019)."], "against_photoemission": "This very pair wasn't compared. In the check's Al₂O₃ on 4H-SiC, the insulator's conduction edge over the channel's valence edge is 0.82 eV below one group's measured value, and the barrier for holes is 0.71 eV above one group's measured value. This design may miss by another amount.", "quench_ps": 13.8, "partly_crystallised": false, "strongest_bragg_peak_of_the_cations": 0.21, "barriers_ev": {"electrons": 1.186, "holes": 2.762}, "r2scan_gap_at_one_k_point_ev": 2.268, "largest_force_left_ev_angstrom": 0.483, "structure_from_learned_potential": {"lattice_angstrom": [[9.228, 5.328, 0.0], [-9.228, 5.328, 0.0], [0.0, 0.0, 44.613]], "sites_fractional": [["Si", 0.0057, 0.5067, 0.613], ["Si", 0.1726, 0.8375, 0.6141], ["Si", 0.0047, 0.0127, 0.6162], ["Si", 0.1685, 0.3389, 0.614], ["Si", 0.3332, 0.6694, 0.6133], ["Si", 0.3406, 0.1698, 0.6155], ["Si", 0.5007, 0.5006, 0.6148], ["Si", 0.6735, 0.8346, 0.6153], ["Si", 0.5035, 0.0019, 0.6152], ["Si", 0.6705, 0.3394, 0.6138], ["Si", 0.8369, 0.6711, 0.6139], ["Si", 0.8353, 0.1729, 0.6123], ["C", 0.169, 0.6702, 0.5986], ["C", 0.339, 0.0037, 0.6002], ["C", 0.1723, 0.1725, 0.6015], ["C", 0.3347, 0.503, 0.6004], ["C", 0.5049, 0.8355, 0.6014], ["C", 0.5028, 0.3362, 0.6001], ["C", 0.6692, 0.6678, 0.6003], ["C", 0.8364, 0.0047, 0.6005], ["C", 0.6669, 0.1692, 0.6005], ["C", 0.8385, 0.5061, 0.5997], ["C", 0.0034, 0.8418, 0.6022], ["C", 0.0027, 0.3381, 0.5993], ["Si", 0.1669, 0.6672, 0.5572], ["Si", 0.3347, 0.0008, 0.5581], ["Si", 0.1676, 0.1674, 0.5584], ["Si", 0.3333, 0.5002, 0.5579], ["Si", 0.5009, 0.8338, 0.5583], ["Si", 0.5002, 0.3336, 0.558], ["Si", 0.6669, 0.6665, 0.558], ["Si", 0.8339, 0.0004, 0.558], ["Si", 0.6658, 0.1666, 0.5578], ["Si", 0.8341, 0.5013, 0.5575], ["Si", 0.0005, 0.8353, 0.5586], ["Si", 0.0006, 0.3343, 0.5573], ["C", 0.1667, 0.5, 0.5438], ["C", 0.3333, 0.8333, 0.5438], ["C", 0.1667, 1.0, 0.5438], ["C", 0.3333, 0.3333, 0.5438], ["C", 0.5, 0.6667, 0.5438], ["C", 0.5, 0.1667, 0.5438], ["C", 0.6667, 0.5, 0.5438], ["C", 0.8333, 0.8333, 0.5438], ["C", 0.6667, 1.0, 0.5438], ["C", 0.8333, 0.3333, 0.5438], ["C", 0.0, 0.6667, 0.5438], ["C", 0.0, 0.1667, 0.5438], ["Si", 0.1667, 0.5, 0.5014], ["Si", 0.3333, 0.8333, 0.5014], ["Si", 0.1667, 1.0, 0.5014], ["Si", 0.3333, 0.3333, 0.5014], ["Si", 0.5, 0.6667, 0.5014], ["Si", 0.5, 0.1667, 0.5014], ["Si", 0.6667, 0.5, 0.5014], ["Si", 0.8333, 0.8333, 0.5014], ["Si", 0.6667, 1.0, 0.5014], ["Si", 0.8333, 0.3333, 0.5014], ["Si", 0.0, 0.6667, 0.5014], ["Si", 0.0, 0.1667, 0.5014], ["C", 0.1667, 0.6667, 0.4872], ["C", 0.3333, 0.0, 0.4872], ["C", 0.1667, 0.1667, 0.4872], ["C", 0.3333, 0.5, 0.4872], ["C", 0.5, 0.8333, 0.4872], ["C", 0.5, 0.3333, 0.4872], ["C", 0.6667, 0.6667, 0.4872], ["C", 0.8333, 0.0, 0.4872], ["C", 0.6667, 0.1667, 0.4872], ["C", 0.8333, 0.5, 0.4872], ["C", 0.0, 0.8333, 0.4872], ["C", 0.0, 0.3333, 0.4872], ["Si", 0.1667, 0.6667, 0.4449], ["Si", 0.3333, 0.0, 0.4449], ["Si", 0.1667, 0.1667, 0.4449], ["Si", 0.3333, 0.5, 0.4449], ["Si", 0.5, 0.8333, 0.4449], ["Si", 0.5, 0.3333, 0.4449], ["Si", 0.6667, 0.6667, 0.4449], ["Si", 0.8333, 0.0, 0.4449], ["Si", 0.6667, 0.1667, 0.4449], ["Si", 0.8333, 0.5, 0.4449], ["Si", 0.0, 0.8333, 0.4449], ["Si", 0.0, 0.3333, 0.4449], ["C", 1.0, 0.5, 0.431], ["C", 0.1667, 0.8333, 0.431], ["C", 0.0, 0.0, 0.431], ["C", 0.1667, 0.3333, 0.431], ["C", 0.3333, 0.6667, 0.431], ["C", 0.3333, 0.1667, 0.431], ["C", 0.5, 0.5, 0.431], ["C", 0.6667, 0.8333, 0.431], ["C", 0.5, 1.0, 0.431], ["C", 0.6667, 0.3333, 0.431], ["C", 0.8333, 0.6667, 0.431], ["C", 0.8333, 0.1667, 0.431], ["Si", 1.0, 0.5, 0.3885], ["Si", 0.1667, 0.8333, 0.3885], ["Si", 0.0, 0.0, 0.3885], ["Si", 0.1667, 0.3333, 0.3885], ["Si", 0.3333, 0.6667, 0.3885], ["Si", 0.3333, 0.1667, 0.3885], ["Si", 0.5, 0.5, 0.3885], ["Si", 0.6667, 0.8333, 0.3885], ["Si", 0.5, 1.0, 0.3885], ["Si", 0.6667, 0.3333, 0.3885], ["Si", 0.8333, 0.6667, 0.3885], ["Si", 0.8333, 0.1667, 0.3885], ["C", 0.1667, 0.6667, 0.3744], ["C", 0.3333, 0.0, 0.3744], ["C", 0.1667, 0.1667, 0.3744], ["C", 0.3333, 0.5, 0.3744], ["C", 0.5, 0.8333, 0.3744], ["C", 0.5, 0.3333, 0.3744], ["C", 0.6667, 0.6667, 0.3744], ["C", 0.8333, 0.0, 0.3744], ["C", 0.6667, 0.1667, 0.3744], ["C", 0.8333, 0.5, 0.3744], ["C", 0.0, 0.8333, 0.3744], ["C", 0.0, 0.3333, 0.3744], ["H", 0.1667, 0.6667, 0.3504], ["H", 0.3333, 0.0, 0.3504], ["H", 0.1667, 0.1667, 0.3504], ["H", 0.3333, 0.5, 0.3504], ["H", 0.5, 0.8333, 0.3504], ["H", 0.5, 0.3333, 0.3504], ["H", 0.6667, 0.6667, 0.3504], ["H", 0.8333, 0.0, 0.3504], ["H", 0.6667, 0.1667, 0.3504], ["H", 0.8333, 0.5, 0.3504], ["H", 0.0, 0.8333, 0.3504], ["H", 0.0, 0.3333, 0.3504], ["Si", 0.9966, 0.5001, 0.0022], ["Si", 0.1677, 0.8325, 0.0017], ["Si", 0.9889, 0.9905, 0.996], ["Si", 0.162, 0.338, 0.9967], ["Si", 0.3356, 0.668, 0.0017], ["Si", 0.3318, 0.1659, 0.9979], ["Si", 0.4976, 0.5019, 0.9997], ["Si", 0.6628, 0.8331, 0.9989], ["Si", 0.4941, 0.9963, 0.9995], ["Si", 0.6633, 0.3357, 0.9998], ["Si", 0.8293, 0.6609, 0.0008], ["Si", 0.8319, 0.1687, 1.0], ["C", 0.1678, 0.6672, 0.0152], ["C", 0.3311, 0.0011, 0.0145], ["C", 0.1598, 0.1642, 0.0094], ["C", 0.3304, 0.4981, 0.0137], ["C", 0.5008, 0.8349, 0.0149], ["C", 0.4958, 0.3338, 0.0137], ["C", 0.6655, 0.6675, 0.0138], ["C", 0.8307, 0.9982, 0.0126], ["C", 0.6621, 0.1664, 0.013], ["C", 0.8288, 0.4979, 0.0153], ["C", 0.9974, 0.8312, 0.0131], ["C", 0.9988, 0.3333, 0.0146], ["Si", 0.1673, 0.6669, 0.057], ["Si", 0.3333, 0.0006, 0.0565], ["Si", 0.1649, 0.166, 0.0546], ["Si", 0.3325, 0.499, 0.0562], ["Si", 0.5007, 0.834, 0.0567], ["Si", 0.4991, 0.3333, 0.0561], ["Si", 0.6663, 0.6668, 0.0563], ["Si", 0.8333, 0.9994, 0.0557], ["Si", 0.6657, 0.1667, 0.0559], ["Si", 0.832, 0.4993, 0.057], ["Si", 0.9995, 0.8336, 0.0561], ["Si", 0.0003, 0.3331, 0.0564], ["C", 0.1667, 0.5, 0.0704], ["C", 0.3333, 0.8333, 0.0704], ["C", 0.1667, 1.0, 0.0704], ["C", 0.3333, 0.3333, 0.0704], ["C", 0.5, 0.6667, 0.0704], ["C", 0.5, 0.1667, 0.0704], ["C", 0.6667, 0.5, 0.0704], ["C", 0.8333, 0.8333, 0.0704], ["C", 0.6667, 1.0, 0.0704], ["C", 0.8333, 0.3333, 0.0704], ["C", 0.0, 0.6667, 0.0704], ["C", 0.0, 0.1667, 0.0704], ["Si", 0.1667, 0.5, 0.1129], ["Si", 0.3333, 0.8333, 0.1129], ["Si", 0.1667, 1.0, 0.1129], ["Si", 0.3333, 0.3333, 0.1129], ["Si", 0.5, 0.6667, 0.1129], ["Si", 0.5, 0.1667, 0.1129], ["Si", 0.6667, 0.5, 0.1129], ["Si", 0.8333, 0.8333, 0.1129], ["Si", 0.6667, 1.0, 0.1129], ["Si", 0.8333, 0.3333, 0.1129], ["Si", 0.0, 0.6667, 0.1129], ["Si", 0.0, 0.1667, 0.1129], ["C", 0.1667, 0.6667, 0.127], ["C", 0.3333, 0.0, 0.127], ["C", 0.1667, 0.1667, 0.127], ["C", 0.3333, 0.5, 0.127], ["C", 0.5, 0.8333, 0.127], ["C", 0.5, 0.3333, 0.127], ["C", 0.6667, 0.6667, 0.127], ["C", 0.8333, 0.0, 0.127], ["C", 0.6667, 0.1667, 0.127], ["C", 0.8333, 0.5, 0.127], ["C", 0.0, 0.8333, 0.127], ["C", 0.0, 0.3333, 0.127], ["Si", 0.1667, 0.6667, 0.1693], ["Si", 0.3333, 0.0, 0.1693], ["Si", 0.1667, 0.1667, 0.1693], ["Si", 0.3333, 0.5, 0.1693], ["Si", 0.5, 0.8333, 0.1693], ["Si", 0.5, 0.3333, 0.1693], ["Si", 0.6667, 0.6667, 0.1693], ["Si", 0.8333, 0.0, 0.1693], ["Si", 0.6667, 0.1667, 0.1693], ["Si", 0.8333, 0.5, 0.1693], ["Si", 0.0, 0.8333, 0.1693], ["Si", 0.0, 0.3333, 0.1693], ["C", 1.0, 0.5, 0.1833], ["C", 0.1667, 0.8333, 0.1833], ["C", 0.0, 0.0, 0.1833], ["C", 0.1667, 0.3333, 0.1833], ["C", 0.3333, 0.6667, 0.1833], ["C", 0.3333, 0.1667, 0.1833], ["C", 0.5, 0.5, 0.1833], ["C", 0.6667, 0.8333, 0.1833], ["C", 0.5, 1.0, 0.1833], ["C", 0.6667, 0.3333, 0.1833], ["C", 0.8333, 0.6667, 0.1833], ["C", 0.8333, 0.1667, 0.1833], ["Si", 1.0, 0.5, 0.2257], ["Si", 0.1667, 0.8333, 0.2257], ["Si", 0.0, 0.0, 0.2257], ["Si", 0.1667, 0.3333, 0.2257], ["Si", 0.3333, 0.6667, 0.2257], ["Si", 0.3333, 0.1667, 0.2257], ["Si", 0.5, 0.5, 0.2257], ["Si", 0.6667, 0.8333, 0.2257], ["Si", 0.5, 1.0, 0.2257], ["Si", 0.6667, 0.3333, 0.2257], ["Si", 0.8333, 0.6667, 0.2257], ["Si", 0.8333, 0.1667, 0.2257], ["C", 0.1667, 0.6667, 0.2399], ["C", 0.3333, 0.0, 0.2399], ["C", 0.1667, 0.1667, 0.2399], ["C", 0.3333, 0.5, 0.2399], ["C", 0.5, 0.8333, 0.2399], ["C", 0.5, 0.3333, 0.2399], ["C", 0.6667, 0.6667, 0.2399], ["C", 0.8333, 0.0, 0.2399], ["C", 0.6667, 0.1667, 0.2399], ["C", 0.8333, 0.5, 0.2399], ["C", 0.0, 0.8333, 0.2399], ["C", 0.0, 0.3333, 0.2399], ["H", 0.1667, 0.6667, 0.2639], ["H", 0.3333, 0.0, 0.2639], ["H", 0.1667, 0.1667, 0.2639], ["H", 0.3333, 0.5, 0.2639], ["H", 0.5, 0.8333, 0.2639], ["H", 0.5, 0.3333, 0.2639], ["H", 0.6667, 0.6667, 0.2639], ["H", 0.8333, 0.0, 0.2639], ["H", 0.6667, 0.1667, 0.2639], ["H", 0.8333, 0.5, 0.2639], ["H", 0.0, 0.8333, 0.2639], ["H", 0.0, 0.3333, 0.2639], ["O", 0.8427, 0.1861, 0.6492], ["O", 0.8567, 0.8475, 0.7099], ["O", 0.1698, 0.1288, 0.8209], ["Al", 0.4666, 0.4861, 0.689], ["O", 0.6751, 0.6793, 0.9214], ["O", 0.3463, 0.9628, 0.9135], ["Ta", 0.9771, 0.1888, 0.677], ["Al", 0.673, 0.5111, 0.9379], ["O", 0.3352, 0.5356, 0.6973], ["Al", 0.6014, 0.02, 0.69], ["Ta", 0.556, 0.4904, 0.7796], ["O", 0.8348, 0.652, 0.9634], ["Al", 0.0865, 0.4645, 0.9412], ["Al", 0.6442, 0.3504, 0.7171], ["O", 0.3536, 0.6822, 0.9652], ["O", 0.4727, 0.8412, 0.7004], ["O", 0.8756, 0.3196, 0.7514], ["Al", 0.544, 0.9852, 0.9041], ["Ta", 0.1995, 0.8011, 0.7851], ["Al", 0.2659, 0.1855, 0.857], ["O", 0.3517, 0.1692, 0.6514], ["O", 0.1044, 0.8344, 0.7514], ["O", 0.6752, 0.4709, 0.8157], ["Al", 0.0994, 0.6416, 0.8456], ["O", 0.7716, 0.3294, 0.8644], ["Al", 0.4926, 0.6674, 0.9395], ["O", 0.453, 0.7948, 0.9149], ["O", 0.7811, 0.0591, 0.6986], ["O", 0.6972, 0.8319, 0.6514], ["O", 0.1649, 0.8251, 0.9642], ["O", 0.7366, 0.8892, 0.7556], ["Al", 0.3493, 0.3603, 0.9167], ["O", 0.0939, 0.2904, 0.782], ["Al", 0.7656, 0.7531, 0.6759], ["O", 0.6199, 0.1678, 0.9183], ["O", 0.2058, 0.5264, 0.7459], ["O", 0.9376, 0.3533, 0.9161], ["O", 0.0404, 0.3713, 0.6972], ["O", 0.0067, 0.5122, 0.6506], ["O", 0.1404, 0.9842, 0.8627], ["O", 0.2433, 0.7967, 0.8645], ["O", 0.5011, 0.9888, 0.653], ["O", 0.1992, 0.6856, 0.6987], ["O", 0.6552, 0.3486, 0.963], ["O", 0.0551, 0.8176, 0.8096], ["Ta", 0.7276, 0.8346, 0.7996], ["Al", 0.413, 0.1528, 0.6864], ["Al", 0.7788, 0.8857, 0.9278], ["O", 0.3743, 0.3363, 0.7808], ["O", 0.5115, 0.3587, 0.9202], ["O", 0.8381, 0.1717, 0.9643], ["Ta", 0.4229, 0.8562, 0.8362], ["O", 0.0924, 0.5182, 0.8717], ["Al", 0.8543, 0.9951, 0.7269], ["O", 0.3468, 0.167, 0.9616], ["O", 0.7291, 0.0125, 0.914], ["O", 0.5823, 0.8773, 0.8123], ["O", 0.0222, 0.1556, 0.7223], ["O", 0.5083, 0.5226, 0.9628], ["O", 0.3132, 0.6688, 0.6498], ["O", 0.4941, 0.4981, 0.6505], ["Al", 0.7956, 0.3798, 0.7778], ["Al", 0.4627, 0.5566, 0.8457], ["O", 0.0032, 0.0488, 0.6532], ["O", 0.3594, 0.5285, 0.9123], ["Al", 0.1921, 0.8998, 0.8895], ["O", 0.0297, 0.7939, 0.9092], ["O", 0.774, 0.6907, 0.7759], ["O", 0.8989, 0.9933, 0.8086], ["O", 0.9253, 0.6225, 0.8535], ["Al", 0.327, 0.8313, 0.6716], ["O", 0.957, 0.9405, 0.9583], ["Ta", 0.6328, 0.295, 0.8366], ["O", 0.6548, 0.397, 0.7566], ["Ta", 0.7983, 0.6885, 0.8808], ["O", 0.2131, 0.6715, 0.8136], ["O", 0.6916, 0.3562, 0.6496], ["O", 0.8249, 0.7708, 0.8341], ["Ta", 0.056, 0.3416, 0.7451], ["O", 0.9931, 0.5065, 0.9668], ["O", 0.2406, 0.2314, 0.8926], ["Al", 0.844, 0.5001, 0.6668], ["O", 0.6528, 0.8262, 0.9617], ["O", 0.931, 0.5435, 0.7929], ["O", 0.469, 0.98, 0.9634], ["O", 0.5478, 0.6226, 0.8099], ["O", 0.5293, 0.5977, 0.7496], ["Al", 0.1791, 0.5228, 0.6749], ["O", 0.5828, 0.1701, 0.7019], ["Al", 0.9097, 0.4583, 0.8881], ["Al", 0.3439, 0.6749, 0.7235], ["O", 0.6082, 0.5744, 0.8671], ["O", 0.6831, 0.2316, 0.8023], ["O", 0.8027, 0.5333, 0.9065], ["O", 0.8381, 0.6634, 0.6522], ["O", 0.1489, 0.3465, 0.6513], ["Al", 0.2846, 0.6305, 0.8917], ["O", 0.4436, 0.2084, 0.8494], ["O", 0.6395, 0.6243, 0.7007], ["O", 0.8085, 0.483, 0.7038], ["O", 0.3171, 0.3845, 0.8383], ["O", 0.3187, 0.7959, 0.7507], ["Al", 0.8696, 0.6466, 0.8127], ["O", 0.4001, 0.6769, 0.857], ["O", 0.5333, 0.9936, 0.8637], ["O", 0.1617, 0.3655, 0.9602], ["O", 0.3051, 0.9702, 0.698], ["O", 0.4703, 0.3287, 0.7034], ["O", 0.8512, 0.8764, 0.8911], ["Al", 0.2268, 0.2935, 0.8049], ["Al", 0.714, 0.7166, 0.7367], ["Al", 0.7903, 0.1883, 0.9286], ["O", 0.1829, 0.6381, 0.9229], ["Al", 0.3192, 0.8164, 0.9419], ["O", 0.1891, 0.8341, 0.6494], ["Al", 0.2114, 0.8303, 0.7232], ["Al", 0.001, 0.7981, 0.9469], ["O", 0.3593, 0.9474, 0.8058], ["Al", 0.4993, 0.2014, 0.9393], ["Al", 0.028, 0.9525, 0.8296]]}, "structure_after_r2scan": {"lattice_angstrom": [[9.228, 5.328, 0.0], [-9.228, 5.328, 0.0], [0.0, 0.0, 44.613]], "sites_fractional": [["Si", 0.0035, 0.505, 0.6131], ["Si", 0.1706, 0.836, 0.6141], ["Si", 0.0029, 0.011, 0.6159], ["Si", 0.1663, 0.3374, 0.6143], ["Si", 0.3311, 0.667, 0.6134], ["Si", 0.3387, 0.1684, 0.6156], ["Si", 0.4969, 0.4985, 0.6156], ["Si", 0.6717, 0.8336, 0.6152], ["Si", 0.5009, 0.0001, 0.6147], ["Si", 0.6684, 0.338, 0.6139], ["Si", 0.8347, 0.6696, 0.6138], ["Si", 0.8326, 0.1707, 0.6128], ["C", 0.1673, 0.6687, 0.5988], ["C", 0.3366, 0.0024, 0.6001], ["C", 0.1708, 0.1716, 0.6017], ["C", 0.3325, 0.5013, 0.6005], ["C", 0.5028, 0.8337, 0.6015], ["C", 0.5011, 0.3354, 0.6004], ["C", 0.6664, 0.6657, 0.6008], ["C", 0.8347, 0.0037, 0.6005], ["C", 0.6654, 0.1681, 0.6006], ["C", 0.8367, 0.5047, 0.5998], ["C", 0.0016, 0.8402, 0.6023], ["C", 0.0003, 0.3361, 0.5997], ["Si", 0.1666, 0.6668, 0.5573], ["Si", 0.3344, 0.0006, 0.558], ["Si", 0.1675, 0.1675, 0.5584], ["Si", 0.3329, 0.4998, 0.558], ["Si", 0.5005, 0.8332, 0.5583], ["Si", 0.5, 0.3336, 0.5582], ["Si", 0.6662, 0.6659, 0.5582], ["Si", 0.8337, 0.0004, 0.558], ["Si", 0.6656, 0.1664, 0.5579], ["Si", 0.8339, 0.5011, 0.5576], ["Si", 0.0002, 0.8351, 0.5585], ["Si", 0.0003, 0.334, 0.5575], ["C", 0.1667, 0.5, 0.5438], ["C", 0.3333, 0.8333, 0.5438], ["C", 0.1667, 1.0, 0.5438], ["C", 0.3333, 0.3333, 0.5438], ["C", 0.5, 0.6667, 0.5438], ["C", 0.5, 0.1667, 0.5438], ["C", 0.6667, 0.5, 0.5438], ["C", 0.8333, 0.8333, 0.5438], ["C", 0.6667, 1.0, 0.5438], ["C", 0.8333, 0.3333, 0.5438], ["C", 0.0, 0.6667, 0.5438], ["C", 0.0, 0.1667, 0.5438], ["Si", 0.1667, 0.5, 0.5014], ["Si", 0.3333, 0.8333, 0.5014], ["Si", 0.1667, 1.0, 0.5014], ["Si", 0.3333, 0.3333, 0.5014], ["Si", 0.5, 0.6667, 0.5014], ["Si", 0.5, 0.1667, 0.5014], ["Si", 0.6667, 0.5, 0.5014], ["Si", 0.8333, 0.8333, 0.5014], ["Si", 0.6667, 1.0, 0.5014], ["Si", 0.8333, 0.3333, 0.5014], ["Si", 0.0, 0.6667, 0.5014], ["Si", 0.0, 0.1667, 0.5014], ["C", 0.1667, 0.6667, 0.4872], ["C", 0.3333, 0.0, 0.4872], ["C", 0.1667, 0.1667, 0.4872], ["C", 0.3333, 0.5, 0.4872], ["C", 0.5, 0.8333, 0.4872], ["C", 0.5, 0.3333, 0.4872], ["C", 0.6667, 0.6667, 0.4872], ["C", 0.8333, 0.0, 0.4872], ["C", 0.6667, 0.1667, 0.4872], ["C", 0.8333, 0.5, 0.4872], ["C", 0.0, 0.8333, 0.4872], ["C", 0.0, 0.3333, 0.4872], ["Si", 0.1667, 0.6667, 0.4449], ["Si", 0.3333, 0.0, 0.4449], ["Si", 0.1667, 0.1667, 0.4449], ["Si", 0.3333, 0.5, 0.4449], ["Si", 0.5, 0.8333, 0.4449], ["Si", 0.5, 0.3333, 0.4449], ["Si", 0.6667, 0.6667, 0.4449], ["Si", 0.8333, 0.0, 0.4449], ["Si", 0.6667, 0.1667, 0.4449], ["Si", 0.8333, 0.5, 0.4449], ["Si", 0.0, 0.8333, 0.4449], ["Si", 0.0, 0.3333, 0.4449], ["C", 1.0, 0.5, 0.431], ["C", 0.1667, 0.8333, 0.431], ["C", 0.0, 0.0, 0.431], ["C", 0.1667, 0.3333, 0.431], ["C", 0.3333, 0.6667, 0.431], ["C", 0.3333, 0.1667, 0.431], ["C", 0.5, 0.5, 0.431], ["C", 0.6667, 0.8333, 0.431], ["C", 0.5, 1.0, 0.431], ["C", 0.6667, 0.3333, 0.431], ["C", 0.8333, 0.6667, 0.431], ["C", 0.8333, 0.1667, 0.431], ["Si", 1.0, 0.5, 0.3885], ["Si", 0.1667, 0.8333, 0.3885], ["Si", 0.0, 0.0, 0.3885], ["Si", 0.1667, 0.3333, 0.3885], ["Si", 0.3333, 0.6667, 0.3885], ["Si", 0.3333, 0.1667, 0.3885], ["Si", 0.5, 0.5, 0.3885], ["Si", 0.6667, 0.8333, 0.3885], ["Si", 0.5, 1.0, 0.3885], ["Si", 0.6667, 0.3333, 0.3885], ["Si", 0.8333, 0.6667, 0.3885], ["Si", 0.8333, 0.1667, 0.3885], ["C", 0.1667, 0.6667, 0.3744], ["C", 0.3333, 0.0, 0.3744], ["C", 0.1667, 0.1667, 0.3744], ["C", 0.3333, 0.5, 0.3744], ["C", 0.5, 0.8333, 0.3744], ["C", 0.5, 0.3333, 0.3744], ["C", 0.6667, 0.6667, 0.3744], ["C", 0.8333, 0.0, 0.3744], ["C", 0.6667, 0.1667, 0.3744], ["C", 0.8333, 0.5, 0.3744], ["C", 0.0, 0.8333, 0.3744], ["C", 0.0, 0.3333, 0.3744], ["H", 0.1667, 0.6667, 0.3504], ["H", 0.3333, 0.0, 0.3504], ["H", 0.1667, 0.1667, 0.3504], ["H", 0.3333, 0.5, 0.3504], ["H", 0.5, 0.8333, 0.3504], ["H", 0.5, 0.3333, 0.3504], ["H", 0.6667, 0.6667, 0.3504], ["H", 0.8333, 0.0, 0.3504], ["H", 0.6667, 0.1667, 0.3504], ["H", 0.8333, 0.5, 0.3504], ["H", 0.0, 0.8333, 0.3504], ["H", 0.0, 0.3333, 0.3504], ["Si", 0.9968, 0.4971, 0.0022], ["Si", 0.1683, 0.8293, 0.0016], ["Si", 0.9902, 0.9881, 0.996], ["Si", 0.1615, 0.3346, 0.9972], ["Si", 0.3361, 0.6643, 0.002], ["Si", 0.3329, 0.1633, 0.998], ["Si", 0.4991, 0.4985, 0.0003], ["Si", 0.6635, 0.8298, 0.999], ["Si", 0.4938, 0.9924, 0.9995], ["Si", 0.6648, 0.3324, 0.0005], ["Si", 0.8303, 0.6587, 0.001], ["Si", 0.831, 0.1647, 1.0], ["C", 0.1681, 0.6643, 0.0151], ["C", 0.3311, 0.9982, 0.0143], ["C", 0.161, 0.1618, 0.0093], ["C", 0.3311, 0.495, 0.0139], ["C", 0.5011, 0.8319, 0.0148], ["C", 0.4969, 0.3309, 0.0139], ["C", 0.6666, 0.6653, 0.014], ["C", 0.8314, 0.9957, 0.0125], ["C", 0.6621, 0.1629, 0.0131], ["C", 0.8297, 0.4959, 0.0154], ["C", 0.9985, 0.8291, 0.013], ["C", 0.9975, 0.3298, 0.0147], ["Si", 0.1674, 0.6664, 0.0569], ["Si", 0.3332, 0.0, 0.0563], ["Si", 0.1649, 0.1654, 0.0546], ["Si", 0.3326, 0.4985, 0.0562], ["Si", 0.5008, 0.8336, 0.0566], ["Si", 0.4991, 0.3328, 0.0561], ["Si", 0.6666, 0.6666, 0.0563], ["Si", 0.8334, 0.999, 0.0556], ["Si", 0.6655, 0.1659, 0.0559], ["Si", 0.8321, 0.4989, 0.057], ["Si", 0.9997, 0.8331, 0.0561], ["Si", 0.9999, 0.3325, 0.0564], ["C", 0.1667, 0.5, 0.0704], ["C", 0.3333, 0.8333, 0.0704], ["C", 0.1667, 1.0, 0.0704], ["C", 0.3333, 0.3333, 0.0704], ["C", 0.5, 0.6667, 0.0704], ["C", 0.5, 0.1667, 0.0704], ["C", 0.6667, 0.5, 0.0704], ["C", 0.8333, 0.8333, 0.0704], ["C", 0.6667, 1.0, 0.0704], ["C", 0.8333, 0.3333, 0.0704], ["C", 0.0, 0.6667, 0.0704], ["C", 0.0, 0.1667, 0.0704], ["Si", 0.1667, 0.5, 0.1129], ["Si", 0.3333, 0.8333, 0.1129], ["Si", 0.1667, 1.0, 0.1129], ["Si", 0.3333, 0.3333, 0.1129], ["Si", 0.5, 0.6667, 0.1129], ["Si", 0.5, 0.1667, 0.1129], ["Si", 0.6667, 0.5, 0.1129], ["Si", 0.8333, 0.8333, 0.1129], ["Si", 0.6667, 1.0, 0.1129], ["Si", 0.8333, 0.3333, 0.1129], ["Si", 0.0, 0.6667, 0.1129], ["Si", 0.0, 0.1667, 0.1129], ["C", 0.1667, 0.6667, 0.127], ["C", 0.3333, 0.0, 0.127], ["C", 0.1667, 0.1667, 0.127], ["C", 0.3333, 0.5, 0.127], ["C", 0.5, 0.8333, 0.127], ["C", 0.5, 0.3333, 0.127], ["C", 0.6667, 0.6667, 0.127], ["C", 0.8333, 0.0, 0.127], ["C", 0.6667, 0.1667, 0.127], ["C", 0.8333, 0.5, 0.127], ["C", 0.0, 0.8333, 0.127], ["C", 0.0, 0.3333, 0.127], ["Si", 0.1667, 0.6667, 0.1693], ["Si", 0.3333, 0.0, 0.1693], ["Si", 0.1667, 0.1667, 0.1693], ["Si", 0.3333, 0.5, 0.1693], ["Si", 0.5, 0.8333, 0.1693], ["Si", 0.5, 0.3333, 0.1693], ["Si", 0.6667, 0.6667, 0.1693], ["Si", 0.8333, 0.0, 0.1693], ["Si", 0.6667, 0.1667, 0.1693], ["Si", 0.8333, 0.5, 0.1693], ["Si", 0.0, 0.8333, 0.1693], ["Si", 0.0, 0.3333, 0.1693], ["C", 1.0, 0.5, 0.1833], ["C", 0.1667, 0.8333, 0.1833], ["C", 0.0, 0.0, 0.1833], ["C", 0.1667, 0.3333, 0.1833], ["C", 0.3333, 0.6667, 0.1833], ["C", 0.3333, 0.1667, 0.1833], ["C", 0.5, 0.5, 0.1833], ["C", 0.6667, 0.8333, 0.1833], ["C", 0.5, 1.0, 0.1833], ["C", 0.6667, 0.3333, 0.1833], ["C", 0.8333, 0.6667, 0.1833], ["C", 0.8333, 0.1667, 0.1833], ["Si", 1.0, 0.5, 0.2257], ["Si", 0.1667, 0.8333, 0.2257], ["Si", 0.0, 0.0, 0.2257], ["Si", 0.1667, 0.3333, 0.2257], ["Si", 0.3333, 0.6667, 0.2257], ["Si", 0.3333, 0.1667, 0.2257], ["Si", 0.5, 0.5, 0.2257], ["Si", 0.6667, 0.8333, 0.2257], ["Si", 0.5, 1.0, 0.2257], ["Si", 0.6667, 0.3333, 0.2257], ["Si", 0.8333, 0.6667, 0.2257], ["Si", 0.8333, 0.1667, 0.2257], ["C", 0.1667, 0.6667, 0.2399], ["C", 0.3333, 0.0, 0.2399], ["C", 0.1667, 0.1667, 0.2399], ["C", 0.3333, 0.5, 0.2399], ["C", 0.5, 0.8333, 0.2399], ["C", 0.5, 0.3333, 0.2399], ["C", 0.6667, 0.6667, 0.2399], ["C", 0.8333, 0.0, 0.2399], ["C", 0.6667, 0.1667, 0.2399], ["C", 0.8333, 0.5, 0.2399], ["C", 0.0, 0.8333, 0.2399], ["C", 0.0, 0.3333, 0.2399], ["H", 0.1667, 0.6667, 0.2639], ["H", 0.3333, 0.0, 0.2639], ["H", 0.1667, 0.1667, 0.2639], ["H", 0.3333, 0.5, 0.2639], ["H", 0.5, 0.8333, 0.2639], ["H", 0.5, 0.3333, 0.2639], ["H", 0.6667, 0.6667, 0.2639], ["H", 0.8333, 0.0, 0.2639], ["H", 0.6667, 0.1667, 0.2639], ["H", 0.8333, 0.5, 0.2639], ["H", 0.0, 0.8333, 0.2639], ["H", 0.0, 0.3333, 0.2639], ["O", 0.8361, 0.1793, 0.6502], ["O", 0.8614, 0.8413, 0.7095], ["O", 0.1751, 0.1093, 0.8194], ["Al", 0.4632, 0.4838, 0.6903], ["O", 0.6775, 0.6695, 0.9214], ["O", 0.3461, 0.938, 0.912], ["Ta", 0.9744, 0.1834, 0.6773], ["Al", 0.677, 0.5052, 0.9386], ["O", 0.3247, 0.5265, 0.7011], ["Al", 0.5999, 0.0138, 0.6884], ["Ta", 0.577, 0.4649, 0.7805], ["O", 0.837, 0.6483, 0.9634], ["Al", 0.0816, 0.4541, 0.9415], ["Al", 0.6455, 0.3405, 0.7167], ["O", 0.3559, 0.6757, 0.9654], ["O", 0.4668, 0.8371, 0.6988], ["O", 0.8813, 0.2968, 0.7578], ["Al", 0.5382, 0.9662, 0.9046], ["Ta", 0.1653, 0.7192, 0.7806], ["Al", 0.2736, 0.1685, 0.8554], ["O", 0.3475, 0.1661, 0.6516], ["O", 0.0773, 0.7774, 0.7499], ["O", 0.7178, 0.4547, 0.8095], ["Al", 0.1112, 0.6079, 0.8467], ["O", 0.7744, 0.3017, 0.866], ["Al", 0.4942, 0.6543, 0.9402], ["O", 0.4563, 0.7773, 0.9146], ["O", 0.7761, 0.0492, 0.6991], ["O", 0.6962, 0.8333, 0.6513], ["O", 0.1659, 0.8192, 0.964], ["O", 0.7327, 0.8703, 0.7551], ["Al", 0.3542, 0.3444, 0.9148], ["O", 0.135, 0.2944, 0.7766], ["Al", 0.7651, 0.7539, 0.6755], ["O", 0.613, 0.1524, 0.9174], ["O", 0.1776, 0.5473, 0.7503], ["O", 0.9321, 0.3431, 0.9169], ["O", 0.0367, 0.3697, 0.6985], ["O", 0.0031, 0.509, 0.6509], ["O", 0.1539, 0.9639, 0.8608], ["O", 0.2505, 0.7692, 0.8647], ["O", 0.4959, 0.9853, 0.6525], ["O", 0.1949, 0.684, 0.6979], ["O", 0.6593, 0.3429, 0.9633], ["O", 0.0658, 0.7879, 0.8086], ["Ta", 0.7363, 0.8101, 0.7988], ["Al", 0.4124, 0.1509, 0.686], ["Al", 0.7784, 0.8762, 0.9279], ["O", 0.3979, 0.3058, 0.7822], ["O", 0.5181, 0.3518, 0.9203], ["O", 0.8312, 0.162, 0.9642], ["Ta", 0.4124, 0.8127, 0.8327], ["O", 0.1008, 0.4892, 0.8737], ["Al", 0.8508, 0.9842, 0.7269], ["O", 0.351, 0.1635, 0.9617], ["O", 0.7263, 0.0015, 0.9134], ["O", 0.5882, 0.8481, 0.813], ["O", 0.0169, 0.1491, 0.7212], ["O", 0.5135, 0.5164, 0.9634], ["O", 0.3096, 0.6626, 0.6502], ["O", 0.4815, 0.4926, 0.6513], ["Al", 0.7916, 0.3615, 0.7837], ["Al", 0.4708, 0.5333, 0.8456], ["O", 0.0022, 0.0479, 0.6533], ["O", 0.3613, 0.5106, 0.9133], ["Al", 0.1936, 0.874, 0.8883], ["O", 0.031, 0.7824, 0.9087], ["O", 0.786, 0.6801, 0.7742], ["O", 0.9086, 0.9668, 0.8072], ["O", 0.9384, 0.5914, 0.8547], ["Al", 0.3234, 0.8283, 0.6709], ["O", 0.9582, 0.9354, 0.9581], ["Ta", 0.6162, 0.1805, 0.8442], ["O", 0.6649, 0.3658, 0.756], ["Ta", 0.8043, 0.6784, 0.8815], ["O", 0.2247, 0.6302, 0.8155], ["O", 0.6892, 0.3551, 0.6498], ["O", 0.8435, 0.7513, 0.8349], ["Ta", 0.0596, 0.3449, 0.7449], ["O", 0.993, 0.503, 0.9667], ["O", 0.2476, 0.2115, 0.8913], ["Al", 0.8407, 0.4996, 0.6667], ["O", 0.6533, 0.8179, 0.9616], ["O", 0.9664, 0.5353, 0.7914], ["O", 0.468, 0.9731, 0.9631], ["O", 0.5656, 0.5971, 0.8106], ["O", 0.5431, 0.564, 0.7496], ["Al", 0.171, 0.5184, 0.6748], ["O", 0.5818, 0.1635, 0.7006], ["Al", 0.9115, 0.447, 0.8874], ["Al", 0.336, 0.6789, 0.7226], ["O", 0.6174, 0.5596, 0.8672], ["O", 0.6891, 0.1995, 0.806], ["O", 0.806, 0.5229, 0.9069], ["O", 0.8354, 0.6616, 0.6522], ["O", 0.1444, 0.3447, 0.652], ["Al", 0.2897, 0.6116, 0.8925], ["O", 0.4544, 0.1972, 0.8486], ["O", 0.6342, 0.6296, 0.6996], ["O", 0.8058, 0.4825, 0.7039], ["O", 0.3244, 0.3631, 0.8371], ["O", 0.3251, 0.8046, 0.7487], ["Al", 0.8852, 0.6222, 0.8153], ["O", 0.4065, 0.6506, 0.8577], ["O", 0.5358, 0.9825, 0.861], ["O", 0.1567, 0.3591, 0.9609], ["O", 0.2985, 0.9713, 0.6984], ["O", 0.4726, 0.3262, 0.7035], ["O", 0.8524, 0.8659, 0.8915], ["Al", 0.2457, 0.2746, 0.8027], ["Al", 0.718, 0.7018, 0.7363], ["Al", 0.7859, 0.1766, 0.9283], ["O", 0.1849, 0.6261, 0.9228], ["Al", 0.3175, 0.8021, 0.9422], ["O", 0.1855, 0.8314, 0.6494], ["Al", 0.2073, 0.8302, 0.7228], ["Al", 0.0031, 0.7935, 0.9465], ["O", 0.3431, 0.8846, 0.8032], ["Al", 0.5067, 0.1988, 0.9406], ["Al", 0.0427, 0.928, 0.8275]]}, "definitions": "The barrier for holes is the channel's valence edge less the insulator's, and that for electrons is the insulator's conduction edge less the channel's. By our own rule, the glass's valence edge passes over one filled level for every 20 anions, which in oxides usually puts it 0.2 to 0.7 eV under the highest, and with nitrogen can put it further. Its conduction edge passes over up to as many empty levels that are spread over fewer than ten atoms.", "run_times": ["r²SCAN and HSE06 on the channel's crystal (8 atoms): 8 s on 16 vCPUs (Intel Xeon).", "melt, quench and vibrations of the glass with PET-MAD, 6 runs (119 atoms): 1,177 to 2,408 s each on 4 vCPUs (AMD EPYC, Intel Xeon).", "r²SCAN relaxation of the glass in the DFT code, 6 runs (119 atoms): 113 to 443 s each on 16 vCPUs (AMD EPYC, Intel Xeon).", "levels of the glass in the DFT code, once with HSE06 and twice with dielectric-dependent PBE0, 6 runs (119 atoms): 193 to 352 s each on 16 vCPUs (AMD EPYC, Intel Xeon).", "melt and quench of the insulator on the channel with PET-MAD, 10 runs (288 atoms): 744 to 1,725 s each on 16 vCPUs (AMD EPYC, Intel Xeon).", "r²SCAN relaxation of the stack in the DFT code, 10 runs (384 atoms): 143 to 605 s each on 16 vCPUs (AMD EPYC, Intel Xeon)."]}